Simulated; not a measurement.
{"material": "amorphous SiO₂/largely crystalline HfO₂ with an oxide layer of 50% Cs and 50% Te", "family": "dipole layers between amorphous silica and largely crystalline hafnia", "design": {"dopant": "Te", "codopant": "Cs", "share": 50}, "added_cations_1e14_per_cm2": {"Cs": 3.63, "Te": 3.63}, "method": "Learned potentials made this structure. NEP89 quenched the two films, and PET-MAD relaxed them, and then, with every mass set to 25 u, melted the middle of the stack at 5000 K, held it at 3200 K for 4.5 ps, cooled it to 1400 K in 9 ps and then to 100 K, and relaxed it. r²SCAN at 500 eV (PAW, Γ point, dipole correction) then relaxed it for up to 12 steps, towards 0.12 eV/Å. Atoms tagged 0 stayed where the potentials put them, and those tagged 2 moved as one body. The undoped stacks' and crystalline oxides' values were calculated beforehand in the DFT code, with the same PAW files. A threshold shift is the vacuum step of a blank, which is the same stack with a layer of HfO₂, less this stack's.", "check_against_measurements": "This method missed its check: for six elements, differences between mean shifts were 0.32 V off, where 0.25 was allowed and predicting no change gives 0.44. That supports a large change's direction, and not its size. The other quantities are unchecked. No measured shift was compared for Cs. No measured shift was compared for Te.", "limits": "There is no silicon channel, gate metal or fixed charge, and the layer was put at the interface by hand. The potentials have no explicit long-range electrostatics. PET-MAD's energies favour large dipoles more than r²SCAN's do, so it probably exaggerates differences between layers. The slab's free faces can set its gap. The melt's height is fixed by an assumed volume for each oxide, which the added thickness mostly repeats.", "note": "This is one small glass. Its step scatters from glass to glass by 0.6 to 1.2 V, depending on the layer, so only the mean of many is a prediction. A state's shares are as the DFT code divides it among the atoms, and another division would give other shares.", "zero_of_the_shifts": "The blank only adds HfO₂ to HfO₂, which should shift nothing, yet its vacuum step lies 0.26 ± 0.05 V from that of the stack with no layer, for an unknown cause. So the zero of these shifts is unsure by about that much, and those from the blank were mostly more negative than the measured ones.", "threshold_shift_of_all_cells_V": {"mean": -1.445, "standard_error": 0.093, "cells": 127, "mean_from_the_stack_with_no_layer": -1.183}, "r2SCAN": {"vacuum_step_hafnia_less_silica_eV": -0.97, "slab_gap_eV": 2.91, "highest_filled_state_shares": {"O": 0.9, "Si": 0.04, "Hf": 0.0, "Te": 0.03, "Cs": 0.03}, "lowest_empty_state_shares": {"O": 0.39, "Si": 0.0, "Hf": 0.05, "Te": 0.54, "Cs": 0.02}, "threshold_shift_V": -0.656, "largest_force_left_eV_per_angstrom": 0.091, "dopants": {"Cs": {"effective_coordination_number": 6.39, "oxygen_bond_angstrom": 3.12, "share_of_its_oxygens_on_Si": 0.57, "share_of_its_oxygens_on_Hf": 0.33}, "Te": {"effective_coordination_number": 2.97, "oxygen_bond_angstrom": 1.895, "share_of_its_oxygens_on_Si": 0.15, "share_of_its_oxygens_on_Hf": 0.69}}, "Si_O_Si_bridges": 46, "oxygens_on_one_Si": 4, "O_O_bonds": 0}, "structure_from_the_learned_potentials": {"cell_angstrom": [10.5, 10.5, 30.0], "elements": "O Si O O O O O O O O O O O Si Si Si O O Si Si O O O O Si Si O Si Si O Si O Si O O O O Si O Si Si O O O Si O O O O O Si O O O O O O O Si O Si O Si O O Si Si Si Si O O O O Hf O O O Hf O O O Hf O O Hf O O Hf Hf O O Hf O O O O Hf O O O O Hf Hf O Hf O Hf Hf O Hf O O O Hf O O Hf O O Hf O O O Hf Hf O Hf O O O O Hf Hf O O Hf O O O O O Hf O O Te O Cs O O O O Te O Cs O Cs Te Cs O Te O O", "tags": "100110001110111100110010000011100110110001111101011010011110000111001100121121222111221122211111122121222221211212221121221121112212211221112221111111111111111111", "positions_angstrom": [[7.412, 9.157, 11.924], [8.002, 7.991, 5.934], [7.133, 3.147, 7.305], [8.041, 6.448, 9.311], [1.264, 6.494, 10.621], [8.863, 3.274, 5.397], [6.727, 7.056, 5.548], [1.797, 2.548, 8.384], [9.62, 7.454, 12.023], [5.006, 4.883, 12.884], [3.414, 7.841, 9.856], [3.029, 1.208, 6.47], [9.975, 10.079, 12.008], [6.046, 10.13, 11.762], [9.834, 3.399, 11.603], [2.359, 7.256, 14.256], [7.755, 9.486, 5.272], [6.931, 1.698, 5.048], [4.95, 4.782, 11.333], [3.227, 9.923, 13.277], [6.109, 5.636, 7.68], [7.339, 0.576, 7.409], [10.345, 3.412, 10.068], [2.779, 5.827, 8.286], [5.842, 5.8, 6.093], [6.678, 1.872, 8.176], [9.803, 2.257, 7.853], [6.895, 0.259, 5.85], [4.606, 8.81, 9.283], [1.222, 6.482, 13.347], [0.358, 6.353, 11.986], [10.271, 7.116, 8.065], [10.006, 3.238, 6.534], [3.07, 10.479, 14.77], [5.553, 3.291, 10.895], [5.298, 10.439, 5.852], [5.911, 5.776, 10.453], [6.914, 2.456, 11.074], [10.113, 4.796, 6.98], [2.876, 5.554, 6.686], [8.895, 7.682, 8.724], [7.327, 1.91, 9.622], [8.214, 3.194, 11.721], [5.271, 9.828, 10.378], [9.008, 8.879, 11.477], [0.164, 2.14, 12.304], [8.03, 8.326, 7.519], [1.454, 8.236, 15.24], [1.516, 6.285, 6.101], [4.847, 10.058, 12.866], [0.64, 0.678, 11.673], [4.183, 9.732, 8.018], [6.629, 1.13, 11.964], [0.881, 2.665, 5.885], [4.234, 6.1, 5.962], [9.111, 8.806, 9.862], [3.04, 8.305, 13.178], [2.104, 0.198, 12.263], [2.725, 6.332, 9.852], [3.01, 3.944, 6.493], [10.464, 6.344, 6.642], [6.355, 4.455, 5.278], [4.367, 0.51, 7.056], [10.214, 4.858, 12.168], [0.606, 0.92, 10.043], [6.435, 6.38, 9.075], [2.219, 2.569, 6.804], [7.271, 3.165, 5.692], [0.374, 2.237, 9.093], [5.812, 7.849, 8.863], [9.401, 7.14, 5.635], [5.075, 1.674, 7.958], [7.366, 4.767, 20.956], [9.169, 10.1, 24.524], [4.041, 9.981, 20.913], [0.469, 1.988, 21.275], [5.668, 8.636, 23.13], [9.188, 5.904, 20.805], [2.168, 0.859, 22.944], [2.169, 3.384, 23.132], [7.419, 0.893, 24.9], [7.378, 8.461, 19.634], [5.642, 7.408, 19.384], [8.321, 10.282, 18.693], [7.418, 7.518, 23.42], [3.917, 6.144, 24.891], [5.675, 9.987, 18.964], [3.837, 3.29, 19.428], [2.169, 10.101, 24.525], [3.92, 8.952, 24.951], [9.167, 0.854, 22.941], [5.646, 0.762, 20.818], [7.384, 2.055, 21.258], [5.672, 2.169, 19.339], [0.5, 8.694, 17.535], [7.411, 7.251, 21.287], [7.485, 3.346, 19.455], [3.919, 0.894, 24.895], [2.169, 8.634, 23.133], [0.268, 3.239, 17.445], [5.669, 6.11, 22.939], [2.187, 5.842, 20.837], [3.918, 2.269, 23.424], [9.168, 3.379, 23.135], [5.669, 4.853, 24.52], [7.416, 3.704, 24.95], [3.917, 7.52, 23.422], [0.44, 3.355, 19.553], [7.418, 8.952, 24.947], [3.835, 8.548, 19.466], [3.894, 1.99, 21.249], [0.42, 3.701, 24.95], [5.705, 4.768, 18.984], [5.67, 10.102, 24.524], [9.17, 8.631, 23.132], [0.416, 6.142, 24.9], [9.064, 0.727, 20.84], [3.903, 7.25, 21.263], [9.172, 6.103, 22.939], [2.159, 0.685, 20.796], [2.163, 6.108, 22.941], [3.919, 3.703, 24.95], [6.21, 5.308, 16.185], [0.568, 8.445, 19.499], [0.418, 7.514, 23.425], [9.203, 2.133, 19.453], [5.646, 5.915, 20.821], [9.193, 4.642, 19.215], [0.419, 8.95, 24.952], [7.418, 6.145, 24.892], [7.109, 8.498, 17.267], [2.168, 4.852, 24.523], [7.417, 2.266, 23.426], [0.451, 7.233, 21.259], [3.991, 4.694, 20.941], [0.419, 2.266, 23.424], [5.668, 3.386, 23.13], [7.369, 9.967, 21.008], [3.534, 8.735, 17.324], [0.401, 4.738, 21.086], [5.671, 0.86, 22.943], [9.169, 4.851, 24.524], [0.416, 0.891, 24.896], [9.144, 7.492, 19.382], [6.868, 10.322, 17.464], [3.299, 6.289, 15.061], [6.123, 2.866, 14.615], [3.472, 5.156, 10.692], [2.142, 4.53, 19.257], [2.197, 2.019, 19.302], [9.287, 3.299, 15.049], [1.991, 9.543, 16.544], [0.132, 9.999, 20.715], [5.993, 7.216, 14.028], [7.739, 2.915, 17.406], [9.354, 6.194, 16.449], [4.762, 5.464, 17.265], [2.157, 3.568, 14.526], [2.23, 7.229, 19.344], [9.369, 2.307, 16.581], [4.034, 3.693, 17.325], [2.169, 9.779, 19.342]]}, "structure_after_r2SCAN": {"cell_angstrom": [10.5, 10.5, 30.0], "elements": "O Si O O O O O O O O O O O Si Si Si O O Si Si O O O O Si Si O Si Si O Si O Si O O O O Si O Si Si O O O Si O O O O O Si O O O O O O O Si O Si O Si O O Si Si Si Si O O O O Hf O O O Hf O O O Hf O O Hf O O Hf Hf O O Hf O O O O Hf O O O O Hf Hf O Hf O Hf Hf O Hf O O O Hf O O Hf O O Hf O O O Hf Hf O Hf O O O O Hf Hf O O Hf O O O O O Hf O O Te O Cs O O O O Te O Cs O Cs Te Cs O Te O O", "tags": "100110001110111100110010000011100110110001111101011010011110000111001100121121222111221122211111122121222221211212221121221121112212211221112221111111111111111111", "positions_angstrom": [[7.361, 9.177, 11.901], [8.002, 7.991, 5.934], [7.133, 3.147, 7.305], [8.045, 6.45, 9.31], [1.232, 6.521, 10.6], [8.863, 3.274, 5.397], [6.727, 7.056, 5.548], [1.797, 2.548, 8.384], [9.56, 7.468, 11.99], [4.908, 5.305, 12.892], [3.399, 7.855, 9.853], [3.029, 1.208, 6.47], [9.909, 10.099, 12.001], [5.997, 10.17, 11.764], [9.804, 3.425, 11.577], [2.109, 7.437, 14.293], [7.755, 9.486, 5.272], [6.931, 1.698, 5.048], [4.907, 4.913, 11.389], [3.146, 10.047, 13.285], [6.109, 5.636, 7.68], [7.339, 0.576, 7.409], [10.348, 3.439, 10.055], [2.779, 5.827, 8.286], [5.842, 5.8, 6.093], [6.678, 1.872, 8.176], [9.803, 2.257, 7.853], [6.895, 0.259, 5.85], [4.6, 8.82, 9.288], [1.155, 6.561, 13.31], [0.306, 6.381, 11.946], [10.271, 7.116, 8.065], [10.006, 3.238, 6.534], [2.907, 10.699, 14.713], [5.482, 3.354, 11.218], [5.298, 10.439, 5.852], [5.922, 5.719, 10.405], [6.85, 2.513, 11.158], [10.113, 4.796, 6.98], [2.876, 5.554, 6.686], [8.895, 7.682, 8.724], [7.185, 2.017, 9.663], [8.194, 3.243, 11.699], [5.238, 9.858, 10.376], [8.953, 8.899, 11.457], [0.101, 2.154, 12.294], [8.03, 8.326, 7.519], [1.098, 8.41, 15.15], [1.516, 6.285, 6.101], [4.767, 10.124, 12.848], [0.573, 0.696, 11.65], [4.183, 9.732, 8.018], [6.618, 1.143, 11.989], [0.881, 2.665, 5.885], [4.234, 6.1, 5.962], [9.088, 8.827, 9.845], [2.976, 8.414, 13.321], [2.037, 0.198, 12.189], [2.701, 6.351, 9.842], [3.01, 3.944, 6.493], [10.464, 6.344, 6.642], [6.355, 4.455, 5.278], [4.367, 0.51, 7.056], [10.202, 4.878, 12.157], [0.541, 0.931, 10.027], [6.44, 6.381, 9.067], [2.219, 2.569, 6.804], [7.271, 3.165, 5.692], [0.368, 2.254, 9.087], [5.813, 7.855, 8.895], [9.401, 7.14, 5.635], [5.075, 1.674, 7.958], [6.612, 5.334, 20.89], [8.372, 10.686, 24.405], [3.224, 10.56, 20.845], [-0.324, 2.558, 21.162], [4.872, 9.222, 23.012], [8.395, 6.49, 20.69], [1.372, 1.445, 22.825], [1.373, 3.97, 23.014], [6.622, 1.479, 24.781], [6.59, 9.016, 19.502], [4.871, 7.946, 19.297], [7.447, 10.864, 18.524], [6.621, 8.104, 23.302], [3.12, 6.73, 24.773], [4.837, 10.505, 18.872], [3.076, 3.884, 19.338], [1.372, 10.687, 24.407], [3.123, 9.538, 24.833], [8.37, 1.44, 22.822], [4.844, 1.316, 20.705], [6.573, 2.628, 21.132], [4.877, 2.666, 19.192], [-0.143, 9.136, 17.315], [6.646, 7.826, 21.163], [6.652, 3.927, 19.36], [3.122, 1.48, 24.777], [1.372, 9.22, 23.014], [-0.524, 3.774, 17.363], [4.873, 6.696, 22.82], [1.39, 6.408, 20.731], [3.122, 2.855, 23.306], [8.372, 3.965, 23.017], [4.872, 5.439, 24.402], [6.619, 4.29, 24.832], [3.12, 8.106, 23.304], [-0.35, 3.913, 19.476], [6.621, 9.538, 24.829], [3.068, 9.092, 19.425], [3.109, 2.576, 21.124], [-0.377, 4.287, 24.832], [4.907, 5.24, 18.981], [4.873, 10.688, 24.405], [8.374, 9.217, 23.014], [-0.381, 6.728, 24.782], [8.26, 1.299, 20.726], [3.11, 7.824, 21.154], [8.375, 6.689, 22.821], [1.37, 1.253, 20.66], [1.366, 6.694, 22.823], [3.122, 4.289, 24.832], [5.507, 5.766, 16.221], [-0.205, 9.002, 19.344], [-0.379, 8.1, 23.307], [8.411, 2.694, 19.338], [4.872, 6.45, 20.714], [8.395, 5.215, 19.114], [-0.378, 9.536, 24.833], [6.621, 6.731, 24.773], [6.272, 9.049, 17.139], [1.372, 5.438, 24.405], [6.621, 2.852, 23.307], [-0.344, 7.836, 21.121], [3.179, 5.273, 20.869], [-0.378, 2.852, 23.306], [4.872, 3.972, 23.011], [6.576, 10.53, 20.876], [2.864, 9.158, 17.269], [-0.399, 5.319, 20.988], [4.874, 1.446, 22.825], [8.372, 5.437, 24.406], [-0.38, 1.477, 24.777], [8.369, 8.076, 19.222], [5.971, 10.854, 17.344], [2.935, 6.428, 15.223], [5.377, 3.226, 14.659], [3.446, 5.18, 10.678], [1.348, 5.089, 19.164], [1.413, 2.581, 19.187], [8.571, 3.626, 14.982], [1.39, 9.866, 16.372], [-0.678, 10.585, 20.507], [5.917, 7.518, 14.095], [6.964, 3.46, 17.306], [8.7, 6.563, 16.456], [3.937, 6.043, 17.069], [1.371, 3.698, 14.879], [1.443, 7.785, 19.239], [8.586, 2.758, 16.586], [3.221, 4.279, 17.218], [1.404, 10.326, 19.202]]}, "run_times": ["melt and quench of 2 cells with the learned potential PET-MAD, 64 runs (162 atoms): 2,031 to 5,428 s each on 4 vCPUs (AMD EPYC, Intel Xeon).", "r²SCAN relaxation, 127 runs (162 atoms): 138 to 1,164 s each on 16 vCPUs (AMD EPYC, Intel Xeon).", "HSE06 single point, 4 runs (162 atoms): 661 to 1,314 s each on 16 vCPUs (AMD EPYC, Intel Xeon)."]}